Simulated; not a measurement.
{"formula": "Bi2In2Te5", "space_group": "P-3m1", "property": "relaxed structure and formation energy", "method": {"name": "r²SCAN+rVV10", "program": "our DFT code", "known_error": "On layered crystals in our tests, it missed measured formation enthalpies by 0.08 eV per atom and volumes by 1.9% on average. Its competing phases and elements may have used any of our builds. Put on one zero, their energies agreed within 0.13 meV per atom in nine of ten, but about one magnetic run in fifty ended in another state."}, "notes": ["A learned potential took the relaxation's first steps, and DFT finished it. No distortion of lower symmetry was looked for, except any that an order of spins or orbitals brings, so the crystal may be unstable against one.", "The values with spin–orbit coupling rest on a further run, with no atom moved. All the others leave it out. In our tests on six compounds, our DFT code and VASP differed by 0.01 eV per atom on average in the coupling's effect on the formation energy.", "The hull is built from a list of measured and predicted phases of these elements, in the same method. Most of those were relaxed by a learned potential and then loosely by DFT, which in a few left the potential's cell as it was.", "Without spin–orbit coupling, which lowers free atoms of Tl, Pb, Bi and Po, the cohesive energy is too high.", "A label such as Te1 counts that element's sites, in the structure's order.", "The formation energy is relative to rhombohedral Bi, fcc In and trigonal Te.", "Our list of phases has no other structure of this formula, so none was compared."], "structure": {"cell": {"a": 4.334, "c": 17.967}, "sites": [["Bi", "2d", "1/3", "2/3", 0.1151], ["In", "2c", 0, 0, 0.3381], ["Te", "1a", 0, 0, 0], ["Te", "2d", "1/3", "2/3", 0.4174], ["Te", "2d", "1/3", "2/3", 0.7823]], "relaxed_in": "r²SCAN+rVV10", "before_relaxation": {"source": "a calculated one from the Alexandria database", "space_group": "P-3m1", "cell": {"a": 4.406, "c": 18.096}, "sites": [["Bi", "2d", "1/3", "2/3", 0.114], ["In", "2c", 0, 0, 0.3385], ["Te", "1a", 0, 0, 0], ["Te", "2d", "1/3", "2/3", 0.418], ["Te", "2d", "1/3", "2/3", 0.785]]}}, "values": {"formation_energy_eV_per_atom": -0.27, "energy_above_hull_meV_per_atom": 74, "cohesive_energy_eV_per_atom": 2.82, "band_gap_eV": 0.0, "states_at_fermi_level_per_eV_per_atom": null, "unenhanced_sommerfeld_coefficient_mJ_per_K2_per_mol_of_atoms": null, "density_g_per_cm3": 7.3, "volume_Å3_per_atom": 32.48, "magnetic_order": "none", "formation_energy_with_spin_orbit_eV_per_atom": -0.255, "band_gap_with_spin_orbit_eV": 0.0, "states_at_fermi_level_with_spin_orbit_per_eV_per_atom": null, "dimensions_of_bonding": 2, "is_polar": false, "nearest_neighbours_Å": {"In–Te": 2.88, "Bi–Te": 3.11}, "neighbours": {"Bi": "6 Te (3 at 3.11 and 3 at 3.25 Å) [BiTe₆ octahedron, angles 84 to 94°]", "In": "6 Te (3 at 2.88 and 3 at 3.31 Å)", "Te1": "6 Bi at 3.25 Å", "Te2": "3 In at 2.88 Å", "Te3": "3 Bi at 3.11 Å and 3 In at 3.31 Å"}, "lowest_mixture_of_other_formulas": [{"formula": "Bi2Te3", "space_group": "R-3m", "share_of_atoms": 0.556, "formation_energy_eV_per_atom": -0.268, "structure_is_from": "the Materials Project"}, {"formula": "InTe", "space_group": "R3m", "share_of_atoms": 0.444, "formation_energy_eV_per_atom": -0.439, "structure_is_by_analogy": true}], "energy_above_that_mixture_meV_per_atom": 74}, "notes_on_the_results": {"notes": ["Through its 6 Te, Bi shares edges with 9 Bi and 3 In, and corners with 3 Bi (Bi–Te–Bi 180°) and 3 In. Through its 6 Te, In shares edges with 3 Bi and 6 In, and corners with 3 Bi.", "The strongest bonds, judged by their lengths, form layers, and the shortest contact between those is Te–Te at 3.88 Å.", "No lower state came from starting with parallel or opposed spins. The first, coarse run had moments, which died in the relaxation.", "No value is given for the states at the Fermi level or the Sommerfeld coefficient, since the k-mesh may be too coarse for them."]}, "run_times": {"relaxation_and_ground_state": ["The learned potential PET-MAD, first guess at the structure, which DFT may not use (9 atoms): 10 s on 4 vCPUs (AMD EPYC).", "Our DFT code, r²SCAN+rVV10 single point, 6 runs (9 atoms): from 8 s (144 k-points, light settings) to 20 s (144 k-points, spin-polarised, light settings) on 4 vCPUs (AMD EPYC), summing to 75 s.", "Our DFT code, r²SCAN+rVV10 single point, 3 runs (18 atoms, spin-polarised, light settings): from 8 s to 14 s (both of those: 64 k-points) on 16 vCPUs (AMD EPYC), summing to 36 s.", "Our DFT code, r²SCAN+rVV10 relaxation, 3 runs (9 atoms): from 11 s (441 k-points, 5 steps) to 20 s (225 k-points, spin-polarised, 7 steps) on 16 vCPUs (AMD EPYC), summing to 46 s.", "Our DFT code, r²SCAN+rVV10 single point with band energies (9 atoms, 225 k-points, bands at 111 k-points): 17 s on 16 vCPUs (Intel Xeon).", "Our DFT code, r²SCAN+rVV10 single point with density of states (9 atoms, 98 k-points, 784-point k-mesh for the density of states): 5 s on 16 vCPUs (AMD EPYC).", "Our DFT code, r²SCAN+rVV10+SOC single point with density of states (9 atoms, 98 k-points, 784-point k-mesh for the density of states): 22 s on 16 vCPUs (AMD EPYC).", "Together these used 39 vCPU-minutes."]}}